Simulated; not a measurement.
{"formula": "SeF", "space_group": "P1", "property": "effective masses", "method": {"name": "r²SCAN+rVV10 without spin–orbit coupling or phonons, as the bare bands' conductivity masses, averaged over each edge's carriers at 300 K", "program": "The DFT code and BoltzTraP2 26.3.1", "known_error": "In our tests against HSE06 with spin–orbit coupling, r²SCAN's mean masses were 8% off for the electrons of 12 semiconductors and 13% off for the holes of nine, which were mostly too light."}, "notes": ["A carrier's mass is the harmonic mean over directions.", "The distance to the next band is the least at one k-point, among the states within 0.1 eV of the edge.", "Coordinates of k are in the reciprocal axes of the conventional cell.", "The remaining notes are on the crystal's structure and ground state.", "The gap of a halide in r²SCAN+rVV10 is typically 25 to 35% too narrow, by our tests."], "caution": "The crystal's structure or ground state is in some doubt; see the notes after the results.", "structure": {"cell": {"a": 4.829, "b": 4.787, "c": 7.828, "alpha": 83.24, "beta": 105.32, "gamma": 105.54}, "sites": [["Se", "1a", 0, 0, 0], ["Se", "1a", 0.0265, 0.775, 0.4117], ["Se", "1a", 0.4498, 0.3636, 0.0474], ["Se", "1a", 0.6541, 0.2483, 0.8352], ["F", "1a", 0.1602, 0.5999, 0.6083], ["F", "1a", 0.2546, 0.6158, 0.3177], ["F", "1a", 0.3149, 0.0753, 0.4343], ["F", "1a", 0.8713, 0.9621, 0.5348]], "relaxed_in": "r²SCAN+rVV10", "starting_structure": "a calculated one from the Alexandria database"}, "values": {"electron_mass_mₑ": 0.48, "electron_masses_by_direction_mₑ": {"at 9° from [110]": 0.21, "at 9° from [1−10]": 0.74, "normal to the ab plane": 27}, "electron_density_of_states_mass_mₑ": 1.4, "effective_density_of_conduction_states_at_300_K_per_cm3": 4e+19, "conduction_bottom_at": "zone-boundary point k = (0.5, 0, −0.5)", "distance_to_the_next_conduction_band_eV": 0.75, "hole_mass_mₑ": 1.5, "hole_masses_by_direction_mₑ": {"along a": 0.92, "at 2° from the normal to the ac plane": 1.2, "normal to the ab plane": 17}, "hole_density_of_states_mass_mₑ": 3.2, "effective_density_of_valence_states_at_300_K_per_cm3": 1.4e+20, "valence_top_at": "near k = (0.33, 0.4, 0.15)", "distance_to_the_next_valence_band_eV": 0.51}, "ground_state": {"method": "r²SCAN+rVV10", "program": "dft", "energy_above_hull_meV_per_atom": 50, "magnetic_order": "none"}, "notes_on_the_results": {"notes": ["The remaining notes are on the crystal's structure and ground state.", "The crystal's relaxation moved far from the starting structure.", "Another structure of this formula, one from Alexandria in space group P1 too but with its atoms arranged differently, lies 17 meV per atom below the crystal."]}, "run_times": {"this_property": ["r²SCAN+rVV10 single point with band energies, 5 runs (8 atoms, 75 k-points): from 9 s (bands at 290 k-points) to 28 s (bands at 320 k-points) on 16 vCPUs (Intel Xeon), summing to 86 s.", "r²SCAN+rVV10 single point with band energies (8 atoms, 75 k-points, bands at 1 k-point): 14 s on 4 vCPUs (Intel Xeon).", "BoltzTraP2, band interpolation and Boltzmann transport (8 atoms, 2 bands, 695 irreducible k-points): 11 s on 4 vCPUs (Intel Xeon).", "Together these used 25 vCPU-minutes."]}}